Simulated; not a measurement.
{"formula": "La8As4P3S", "space_group": "R-3m", "property": "electric field gradients and quadrupole couplings", "method": {"name": "r²SCAN+rVV10", "program": "dft", "known_error": "In our tests on 74 crystals, 83 quadrupole couplings of various elements lay typically 10% from the measured ones, and within 25% four times in five, though small ones can be far off."}, "notes": ["The gradients are for atoms at rest. Vzz is the tensor's principal value of largest size. A coupling is the size of eQVzz/h, for the isotope's tabulated quadrupole moment Q (Stone, IAEA, INDC(NDS)-0833, 2021). A site's number counts its element's sites in the structure's order."], "caution": "Some of these results are doubtful; see the notes after them.", "structure": {"cell": {"a": 8.614, "c": 21.087}, "sites": [["La", "6c", 0, 0, 0.2483], ["La", "18h", 0.1654, 0.8346, 0.0845], ["As", "3a", 0, 0, 0], ["As", "9e", 0.5, 0, 0], ["P", "9d", 0.5, 0, 0.5], ["S", "3b", 0, 0, 0.5]], "relaxed_in": "r²SCAN+rVV10", "starting_structure": "a calculated one from the Alexandria database"}, "values": {"sites": {"La1": {"Vzz_1e21_V_per_m2": 0.08, "asymmetry": 0.0, "isotope": "139La", "quadrupole_coupling_size_MHz": 0.377, "highest_NQR_line_MHz": 0.081}, "La2": {"Vzz_1e21_V_per_m2": 4.81, "asymmetry": 0.02, "isotope": "139La", "quadrupole_coupling_size_MHz": 24.0, "highest_NQR_line_MHz": 5.13}, "As1": {"Vzz_1e21_V_per_m2": 0.16, "asymmetry": 0.0, "Vzz_axis": "along c", "isotope": "75As", "quadrupole_coupling_size_MHz": 1.19, "highest_NQR_line_MHz": 0.597}, "As2": {"Vzz_1e21_V_per_m2": 1.03, "asymmetry": 0.38, "Vzz_axis": "at 45° to its shortest bond (to La)", "isotope": "75As", "quadrupole_coupling_size_MHz": 7.74, "highest_NQR_line_MHz": 3.96}, "P": {"Vzz_1e21_V_per_m2": 0.4, "asymmetry": 0.44}, "S": {"Vzz_1e21_V_per_m2": -0.22, "asymmetry": 0.0, "isotope": "33S", "quadrupole_coupling_size_MHz": 0.376, "highest_NQR_line_MHz": 0.188}}}, "ground_state": {"method": "r²SCAN+rVV10", "program": "dft", "energy_above_hull_meV_per_atom": 4, "magnetic_order": "none"}, "notes_on_the_results": {"notes": ["By Löwdin's projections, As1's p orbital along the axis of Vzz holds 1.32 electrons, and the two across it 1.32 each on average; As2's p orbital along the axis of Vzz holds 1.32 electrons, and the two across it 1.32 each on average. These counts move charge from anions to cations, so they compare only between sites with like neighbours, and to about 0.03 electron. In our tests an imbalance of under 0.2 electron followed the gradient poorly.", "At La1, La2, P and S, a coarser mesh of k-points may change the gradient by up to a quarter, or by 0.04 × 10²¹ V/m² where it is small."]}, "run_times": {"this_property": ["r²SCAN+rVV10 single point with electric field gradients, 2 runs (16 atoms): 15 s (6×6×6 k-mesh) and 18 s (432 k-points) on 16 vCPUs (AMD EPYC).", "r²SCAN+rVV10 single point (16 atoms, 8×8×8 k-mesh): 39 s on 16 vCPUs (AMD EPYC).", "Together these used 19 vCPU-minutes."]}}